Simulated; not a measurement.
{"formula": "Sn5Te6", "space_group": "C2/m", "property": "plasma frequency and Fermi velocity", "method": {"name": "r²SCAN+rVV10", "program": "The DFT code and BoltzTraP2 26.3.1", "known_error": "In our tests on 28 metals, its plasma frequencies missed the measured ones by 13% in the median and were mostly too high, most of all in the magnets Fe and FeSn, at 1.7 and 2.6 times the measured."}, "notes": ["BoltzTraP2 interpolated the bands from 3913 irreducible k-points. The sums over the Fermi surface are at 300 K, without spin–orbit coupling. The plasma frequency is Drude's, unscreened. All electrons are taken to have one mean free path λ, which isn't calculated. Correlations that make electrons heavier are left out."], "values": {"plasma_frequency_eV": 2.82, "rms_fermi_velocity_1e5_m_per_s": 4.66, "resistivity_times_mean_free_path_1e-16_ohm_m2": 31.9, "lowest_plasma_frequency_eV": 2.7, "highest_plasma_frequency_eV": 2.9, "resistivity_times_mean_free_path_along_best_axis_1e-16_ohm_m2": 29.9, "resistivity_times_mean_free_path_along_worst_axis_1e-16_ohm_m2": 34.3}, "structure": {"cell": {"a": 7.529, "b": 13.087, "c": 7.614, "beta": 109.47}, "sites": [["Sn", "2a", 0, 0, 0], ["Sn", "4g", 0, 0.3253, 0], ["Sn", "4h", 0, 0.1609, 0.5], ["Te", "4i", 0.2528, 0, 0.7511], ["Te", "8j", 0.2454, 0.3352, 0.7455]], "relaxed_in": "r²SCAN+rVV10", "starting_structure": "a calculated one from the Alexandria database"}, "ground_state": {"method": "r²SCAN+rVV10", "program": "dft", "energy_above_hull_meV_per_atom": 14, "magnetic_order": "none"}, "notes_on_the_results": {"notes": ["The plasma frequency is 2.90 eV at 3° from [101], 2.86 along b and 2.70 at 3° from [10−1], with a root mean square of 2.82. On their own k-mesh, these sums have 0.45 states per eV and atom at the Fermi level.", "The resistivity times λ is 29.9 × 10⁻¹⁶ Ω m² along b, 31.7 at 5° from [101] and 34.3 at 5° from [10−1], with a harmonic mean of 31.9."]}, "run_times": {"this_property": ["r²SCAN+rVV10 single point with band energies, 10 runs (11 atoms, 135 k-points): from 18 s (bands at 68 k-points) to 2.0 min (bands at 1,957 k-points) on 16 vCPUs (AMD EPYC), summing to 7.8 min.", "BoltzTraP2, band interpolation and Boltzmann transport, 4 runs (11 atoms, 5 bands): from 3 s (68 irreducible k-points) to 9 s (1,241 irreducible k-points) on 4 vCPUs (AMD EPYC), summing to 20 s.", "BoltzTraP2, band interpolation and Boltzmann transport (11 atoms, 5 bands, 3,913 irreducible k-points): 36 s on 32 vCPUs (AMD EPYC).", "Together these used 2.4 vCPU-hours."]}}